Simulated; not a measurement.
{"fragment": "N(CH3)3", "formula": "C3H9N", "face": "Ni₂Al₃(10-11)", "about": "Part of a network of reactions for the thermal atomic layer deposition of Ni2Al3 on itself. The slab was cut from the crystal at rev-vdW-DF2's lattice (a = 4.023, c = 4.895 Å), and is 8.5 Å thick, with its lowest 56% of atoms held and Al outermost. In rev-vdW-DF2 it had the lowest surface energy of 27 endings of 9 low-index faces that aren't polar, each in its smallest cell, at chemical potentials midway between those of the film's equilibria with its two neighbouring solids. In rev-vdW-DF2's tests of this slab with Cl, CO and an adatom, a finer k-mesh than the energies' moved an energy of adsorption by up to 0.01 eV (0.9%), a wider cell (where the site was the same) by 0.01 eV (0.9%), and more held layers by 0.04 eV (2.9%), where the percentages are of those energies' mean size.", "method": "Plane-wave PAW DFT. rev-vdW-DF2 made the structures and vibrations, from starts that learned potentials proposed, and r²SCAN+rVV10, optB88-vdW and RPBE are single points on those structures. optB88-vdW is close kin to rev-vdW-DF2, so their agreement shows little, and RPBE has no dispersion, so it binds large fragments too weakly. A star marks what is adsorbed. Each fragment is alone in its cell on a clean face, where a film that grows is crowded and rough. Energies are electronic, with no zero-point energy unless they say so. The slab is Al60Ni30, with its lowest 50 atoms held, in a cell of 1.21 nm² by 25 Å, with a dipole correction. Its k-mesh is 2×2 shifted for structures and 3×3 for energies, which are extrapolated from a Gaussian smearing of 0.2 eV. Each energy had a search for lower electronic states. rev-vdW-DF2's also tested for a magnet, and the other methods have spin only where it found one. Free molecules and solids were relaxed in rev-vdW-DF2 too, in cells and meshes of their own, and each method has one cutoff for them and the slab. Atoms count as bonded within 1.22 times the sum of their covalent radii plus 0.1 Å, and hollows of different stacking aren't told apart. Wavenumbers are with the slab held still, so by the reduced mass the stretch of a bond to one of its atoms is too low, by up to about half where that atom is much the lighter.", "search": "The learned potential PET-MAD relaxed 112 starts, which were made by docking it at random sites. It then tried 64 changes to the lowest. Another learned potential relaxed 144 more starts. DFT relaxed 3 of the proposed structures.", "known_errors": ["Against 9 binding energies of H, O and small molecules on Ru, Rh and Ir, derived from measurements, the mean absolute error was 0.33 eV (29% of the mean size) in rev-vdW-DF2, 0.49 (43%) in r²SCAN+rVV10, 0.33 (29%) in optB88-vdW and 0.29 (25%) in RPBE. In rev-vdW-DF2, all of them were too strong. RPBE's error is mostly that of NH₃ and two alkanes, which it binds too weakly or not at all. In rev-vdW-DF2, 7 differences between them of over 0.2 eV (0.61 on average) were 25% off, and 100% had the right sign. So rev-vdW-DF2 missed our pass mark (0.2 eV and 25%, with differences under 50% off and 85% right in sign). Trends between faces are barely tested. No measured case had a halogen, a precursor or a large ligand, or was on Mo or a compound.", "A random 75 early fragments were searched again, about three times as hard and from another seed. In rev-vdW-DF2 that found a state over 0.1 eV lower (3% of a mean formation energy) in 6 of them, by at most 0.8 eV. The larger ones among them had had about 50 to 65 starts on PET-MAD, where later ones have 112."], "adsorption_energy_eV": {"reaction": "N(CH3)3(g) → N(CH3)3*", "rev-vdW-DF2": -1.11, "r²SCAN+rVV10": -1.2, "optB88-vdW": -1.15, "RPBE": -0.3, "range": "0.90 eV, 96% of their mean size (0.09 eV without RPBE)", "signs": "agree"}, "formation_energy_eV": {"reaction": "3 CH4(g) + NH3(g) → N(CH3)3* + 3 H2(g)", "rev-vdW-DF2": 1.52, "r²SCAN+rVV10": 1.76, "optB88-vdW": 1.46, "RPBE": 2.87, "range": "1.41 eV, 74% of their mean size (0.30 eV without RPBE)", "signs": "agree"}, "desorption": {"about": "Whole, by detailed balance with an ideal gas, assuming that every collision sticks with no barrier, on 15 sites a nm². It may react sooner. The adsorbate's atoms vibrate harmonically on a rigid slab, with imaginary modes and those under 50 cm⁻¹ raised to that, which understates the entropy of what is loosely bound.", "°C": [200, 300, 400], "rev-vdW-DF2_zero_point_change_on_adsorbing_eV": 0.07, "free_energy_of_adsorption_at_10_Pa_eV": {"rev-vdW-DF2": [0.19, 0.45, 0.7], "r²SCAN+rVV10": [0.1, 0.35, 0.6], "optB88-vdW": [0.15, 0.4, 0.65]}, "log10_rate_constant_per_s": {"rev-vdW-DF2": [6.1, 7.9, 9.2], "r²SCAN+rVV10": [5.1, 7.1, 8.5], "optB88-vdW": [5.6, 7.5, 8.8], "range": [1.0, 0.8, 0.7]}, "unbound_at_this_structure_or_too_weakly_bound_for_a_rate_in": ["RPBE"]}, "in_rev-vdW-DF2": {"bonded": "N to 1 Al", "bonds_to_the_slab_Å": {"N5–Al(s)": [2.22]}, "own_bonds_Å": {"C1–N5": 1.48, "N5–C6": 1.48, "N5–C10": 1.49}, "bader_charge_e": -0.15, "bader_charges_e": {"C1": 0.27, "N5": -1.1, "C6": 0.28, "C10": 0.28}, "work_function_eV": {"clean": 3.87, "with_it": 2.99}, "largest_move_of_a_slab_atom_Å": 0.33, "wavenumbers_cm-1": "44 74 86 154 207 220 265 318 326 415 421 481 803 976 979 1029 1075 1078 1197 1219 1223 1380 1383 1416 1419 1422 1424 1442 1445 1452 2899 2903 2910 2968 2978 2991 3010 3012 3026", "structure_Å": "C1 0.00 0.00 2.88; H2 0.68 -0.79 2.52; H3 0.32 0.97 2.48; H4 0.04 0.04 3.99; N5 -1.38 -0.29 2.44; C6 -2.28 0.78 2.93; H7 -2.24 0.83 4.03; H8 -1.95 1.75 2.52; H9 -3.31 0.59 2.60; C10 -1.81 -1.57 3.08; H11 -1.14 -2.38 2.75; H12 -1.75 -1.46 4.18; H13 -2.83 -1.81 2.77; Al(s) -1.50 -0.46 0.23"}, "run_times": ["a search for a fragment's poses with the learned potential PET-MAD (103 atoms): 915 s on 16 vCPUs (Intel Xeon).", "relaxations with a learned potential, and not DFT (103 atoms): 15 s on one shared H100.", "rev-vdW-DF2 relaxation of a slab, 4 runs (90 to 103 atoms): 31 to 677 s each on 16 vCPUs (AMD EPYC, Intel Xeon).", "rev-vdW-DF2 single point on a slab, with a search for lower electronic states, 3 runs (90 to 103 atoms): 43 to 650 s each on 16 vCPUs (Intel Xeon).", "r²SCAN+rVV10 single point on a slab, with a search for lower electronic states, 2 runs (90 to 103 atoms): 135 to 325 s each on 16 vCPUs (AMD EPYC, Intel Xeon).", "optB88-vdW single point on a slab, with a search for lower electronic states, 2 runs (90 to 103 atoms): 32 to 98 s each on 16 vCPUs (AMD EPYC, Intel Xeon).", "RPBE single point on a slab, with a search for lower electronic states, 2 runs (90 to 103 atoms): 42 to 46 s each on 16 vCPUs (AMD EPYC, Intel Xeon).", "rev-vdW-DF2 force constants of an adsorbate by finite differences in the DFT code, 3 runs (103 atoms): 388 to 530 s each on 16 vCPUs (AMD EPYC, Intel Xeon)."]}